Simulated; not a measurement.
{"material": "amorphous Zr₀.₉Er₀.₁O₁.₆₇N₀.₁₉ on GaN", "family": "amorphous insulators on GaN and silicon carbide", "design": {"channel": "GaN", "host": "Zr", "guest": "Er", "share": 0.1, "nitrogen": 0.1}, "what": "band alignment of amorphous Zr₀.₉Er₀.₁O₁.₆₇N₀.₁₉ on GaN(0001)", "method": "The line-up is the mean of 10 stacks in r²SCAN, and the insulator's edges are the median of 6 vibrating cells in dielectric-dependent PBE0. All were quenched with the learned potential PET-MAD. The channel's edges are HSE06's, with spin–orbit coupling. The code is our DFT code, but for the channel's lattice and spin–orbit shift and the permittivity, which are VASP's. The interfaces are abrupt, with no interlayer. A stack has a gap if r²SCAN gives it over 0.3 eV at its one k-point. The others are averaged in, and the barriers are unsound if they are the majority. The optical permittivity is from r²SCAN in VASP.", "check_against_measurements": {"summary": "Barriers for holes were compared with 18 photoemission values from three groups, mostly of simple oxides on GaN. A change of insulator within one group's values was 0.63 eV off, against 1.03 eV for predicting no change, but among the metal oxides alone it was hardly better than predicting no change. Barriers for electrons failed the same check (1.6 eV off, no better than no change), and oxynitrides, the interface's own dipole and the other properties are unchecked.", "properties": {"barrier for holes": {"bar": "missed, with an error in a change of 0.63 eV, where 0.5 was allowed and predicting no change gives 1.03", "least_change_taken_as_resolved": "0.65 eV"}}, "failed": {"barrier for electrons": "an error in a change of 1.63 eV, against a bar of 0.50 and 1.60 for predicting no change"}}, "known_limit": "Against 12 measured cases on GaN and SiC, ten of this method's conduction edges were within about 0.8 eV, as often high as low. MgO's was about 3 eV too low, and that of an oxide of Al and Ti 1.5 eV too high. So a change in the barrier for electrons between insulators was no better than predicting none. Where our DFT code holds a lanthanide's 4f shell in the core, it uses pslibrary's PAW files with an added f projector. That projector was set by agreement with VASP, so a repeat in VASP isn't wholly independent.", "caveats": ["The learned potential treated Er as Y. DFT has Er with its 4f shell in the core, so the edges leave out any 4f levels.", "By our own rule, a cell is partly crystallised if its cations' strongest Bragg peak is over half a perfect crystal's. Glassy ones have 0.15 to 0.4 of it, and some lie between.", "The hybrid's gaps of these glasses can miss those of real films by about 2 eV either way. Silica's is 9.9 eV against a measured 8.9 (Afanas'ev and Stesmans, 2000), and MgO's barriers on GaN are 2.3 eV for holes and 0.1 for electrons, against a measured 1.2 and 2.8 (Supardan and colleagues, 2019)."], "against_photoemission": "This very pair wasn't compared. In the check's ZrO₂ on GaN, the insulator's conduction edge over the channel's valence edge is 0.32 eV below one group's measured value, and the barrier for holes is 0.75 eV above one group's measured value. Nitrogen moves the valence edge, and this design may miss by another amount.", "percent_of_stacks_with_a_gap": 100.0, "channel_gap_ev": 3.154, "values": {"electron_barrier_ev": 0.881, "hole_barrier_ev": 0.562, "insulator_gap_ev": 4.597, "density_g_cm3": 5.782, "optical_permittivity": 4.785}, "standard_errors_of_sampling": {"electron_barrier_ev": 0.088, "hole_barrier_ev": 0.132, "insulator_gap_ev": 0.088, "density_g_cm3": 0.097, "optical_permittivity": 0.101}, "partly_crystallised_but_counted_with_the_rest": {"stacks": "1 of 10", "cells_of_the_glass": "1 of 6"}, "definitions": "The barrier for holes is the channel's valence edge less the insulator's, and that for electrons is the insulator's conduction edge less the channel's. By our own rule, the glass's valence edge passes over one filled level for every 20 anions, which in oxides usually puts it 0.2 to 0.7 eV under the highest, and with nitrogen can put it further. Its conduction edge passes over up to as many empty levels that are spread over fewer than ten atoms.", "run_times": ["r²SCAN and HSE06 on the channel's crystal in our DFT code (4 atoms): 11 s on 16 vCPUs (Intel Xeon).", "melt, quench and vibrations of the glass with PET-MAD, 6 runs (100 atoms): 1,784 to 2,529 s each on 4 vCPUs (AMD EPYC).", "r²SCAN relaxation of the glass in our DFT code, 6 runs (100 atoms): 247 to 504 s each on 16 vCPUs (AMD EPYC, Intel Xeon).", "levels of the glass in our DFT code, once with HSE06 and twice with dielectric-dependent PBE0, 6 runs (100 atoms): 262 to 524 s each on 16 vCPUs (AMD EPYC, Intel Xeon).", "melt and quench of the insulator on the channel with PET-MAD, 10 runs (285 atoms): 792 to 3,002 s each on 16 vCPUs (AMD EPYC, Intel Xeon).", "r²SCAN relaxation of the stack in our DFT code, 10 runs (375 atoms): 328 to 836 s each on 16 vCPUs (AMD EPYC, Intel Xeon)."]}